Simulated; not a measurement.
{"property": "adsorption energy", "adsorbate": "benzotriazole", "adsorbate_name": "benzotriazole", "adsorbate_formula": "C6H5N3", "surface": "W(110), with half a layer of O in threefold hollows (2×1)", "series": ["Adsorption of aromatic rings on W(110), with half a layer of O in threefold hollows (2×1), changing the ring", "Adsorption of benzotriazole on metals with adsorbed O, changing the metal, with its usual cover of O"], "definition": "The energy of the slab with one adsorbate, less those of the relaxed clean slab and the free adsorbate, so that a negative one means binding. It has no zero-point, thermal or spin–orbit term.", "method": "Plane-wave PAW DFT, with a dipole correction and Gaussian smearing of 0.2 eV, extrapolated to none. r²SCAN+rVV10 relaxed the slabs at a cutoff of 570 eV with a Γ-centred 3×3 mesh. rev-vdW-DF2 and vdW-DF2 each relaxed the lowest structure and its references again, with no search of its own (so a looser form may be lower in it) and with the slab scaled to its own lattice, at 510 eV (570 for vdW-DF2). The free adsorbate is in a box, at Γ with 0.01 eV of smearing, relaxed from a conformer that the learned potential OrbMol chose. The DFT code's cutoffs are the middle of a smooth edge, and its single points have its search for lower electronic states. The slab's runs have no spin.", "slab": "The slab was cut from the bulk crystal, with 4 atomic layers. The lowest 2 are held at the bulk's places. Its cell has 64 W and 8 O, and one adsorbate on one side, which is 0.88 per nm².", "search": "The learned potential PET-MAD with D3 and another learned potential proposed poses from 240 starts and 64 further moves. DFT took a few steps in 10 trials, and went on to relax 3. The search was for the whole molecule, and didn't look for its reactions, whose products may lie much lower. Starts were put in contact, so a barrier may lie between the gas and a structure here.", "known_errors": "This sort of face wasn't checked against measurements. On others r²SCAN+rVV10 mostly bound small adsorbates too strongly, with mean errors of 23% for atoms, radicals and CO on bare metals, 31% for other molecules there and 41% on bare conducting compounds. Against the RPA on its own structures, on Cu, Ru, Mo and TiN, r²SCAN+rVV10 bound molecules more strongly by 0.42 eV on average (44%, in 38 cases), and atoms and radicals by 0.45 eV (12%, in 17). rev-vdW-DF2 did so by 21% and 13%. In 70 random cases, two searches that were at least as thorough as this one differed by over 0.05 eV in five (by up to 1.2 eV, or about 50%), and in a sixth only one of them found a minimum with the molecule whole. So a lower structure is missed in a few per cent or more. In 25 cases, 1.3 to 2 times the area moved the energy by 0.02 eV on average (1%), and 0.19 at most. On ten metallic faces two more held layers moved CO's and O's energies by 0.06 eV on average (2%), and by 0.13 at most.", "adsorption_energy_eV": {"r²SCAN+rVV10": -2.3, "rev-vdW-DF2": -2.06, "vdW-DF2": -1.37}, "agreement": "The 3 functionals agree on the sign. They span 0.93 eV, or 40% of r²SCAN+rVV10's value.", "log10_of_the_desorption_rate_per_s": {"about": "Only an estimate, which takes the binding energy for the barrier. Its prefactor of 1e16 per second is assumed, and could be off by two or three powers of ten. Each 0.1 eV of error in the energy is about another, and r²SCAN+rVV10 mostly binds too strongly, so the true rate is probably higher, and may lie outside the range. A reaction may come first.", "150 °C": {"r²SCAN+rVV10": -11, "range_over_the_functionals": [-11, 0]}, "300 °C": {"r²SCAN+rVV10": -4, "range_over_the_functionals": [-4, 4]}}, "in_r²SCAN+rVV10": {"geometry": {"about": "A bond here is a distance within 0.4 Å of the sum of two covalent radii, or 0.3 Å with H.", "binding": "2 of its N are each bonded to 2 W of the surface.", "bonds_to_the_surface": {"adsorbate N (which had bonds to 2 N) to surface W (which had 1 O among its neighbours)": {"ang": [2.09, 2.62], "bond_index_ICOBI": [0.53, 0.1]}, "adsorbate N (which had bonds to 1 C and 1 N) to surface W (which had 2 O among its neighbours)": {"ang": [2.23], "bond_index_ICOBI": [0.33]}, "adsorbate N (which had bonds to 1 C and 1 N) to surface W (which had 1 O among its neighbours)": {"ang": [2.28], "bond_index_ICOBI": [0.3]}}, "height_of_its_lowest_N_over_the_outermost_O_ang": 0.66, "its_most_changed_bonds_free_and_adsorbed_ang": {"N–N": [[1.288, 1.375], [1.359, 1.346]], "C–N": [[1.376, 1.396], [1.358, 1.371]], "C–C": [[1.409, 1.398], [1.38, 1.39], [1.394, 1.386], [1.396, 1.388]]}, "largest_move_in_the_slab_but_for_H_ang": {"O": 0.16}, "shortest_distance_to_its_periodic_images_ang": 7.1}, "parts_of_the_energy_eV": {"straining_the_slab": 0.27, "straining_the_adsorbate": 0.29, "joining_the_two_in_those_shapes": -2.86}, "rVV10's_term_within_the_whole_eV": -0.63, "bader_charges_e": {"net_on_the_adsorbate's_atoms": -0.33, "at_its_closest_bonds_before_and_after": {"surface W (which had 2 O among its neighbours)": [0.64, 0.83], "adsorbate N (which had bonds to 1 C and 1 N)": [-0.53, -0.82], "adsorbate N (which had bonds to 2 N)": [-0.05, -0.32], "surface W (which had 1 O among its neighbours)": [0.39, 0.55]}}, "dipole_of_the_free_adsorbate_debye": 4.06, "work_function_clean_and_covered_eV": [5.13, 3.83], "d_band_centre_of_the_clean_site_from_the_fermi_level_eV": {"W": -0.18}, "other_relaxed_structures": [{"binding": "1 of its N is bonded to 1 W of the surface; 1 of its N is bonded to 2 W of the surface. It donates 1 hydrogen bond.", "closest_bonds": ["adsorbate N (which had bonds to 1 C and 1 N) to surface W (which had 1 O among its neighbours), 2.08 Å", "adsorbate N (which had bonds to 2 N) to surface W (which had 1 O among its neighbours), 2.16 Å"], "energy_from_the_same_zero_eV": -2.19}], "structure": {"about": "In Å, from the slab's nearest atom, with z along the outward normal.", "cell_ang": [[10.951, 0.0, 0.0], [-3.65, 10.325, 0.0], [0.0, 0.0, 29.0]], "adsorbate": ["C -1.25 -5.31 3.66", "C -0.57 -4.31 4.37", "C -0.42 -3.03 3.85", "C -0.97 -2.80 2.59", "N -1.02 -1.67 1.82", "N -1.61 -1.94 0.64", "N -1.98 -3.27 0.63", "C -1.63 -3.81 1.87", "C -1.80 -5.08 2.40", "H -1.36 -6.29 4.10", "H -0.16 -4.53 5.34", "H 0.10 -2.25 4.39", "H -0.41 -0.86 1.80", "H -2.33 -5.85 1.87"], "nearest_atoms_of_the_slab": ["O 0.00 0.00 0.00", "W -1.60 -0.91 -1.18", "W -3.28 -3.60 -1.15", "W -0.63 -3.55 -1.18", "O -3.78 -5.32 -0.03", "O 0.88 -2.69 0.00", "O -2.86 -7.84 -0.04", "O -4.71 -2.65 -0.03", "W -2.37 -6.20 -1.21", "W -4.21 -1.01 -1.19", "W 1.29 -1.02 -1.20", "O -1.03 2.50 -0.06"]}}, "as_the_other_functionals_relaxed_it": {"rev-vdW-DF2": {"lattice_longer_by_percent": 0.3, "bond_from_its_N_to_W_ang": 2.09}, "vdW-DF2": {"lattice_longer_by_percent": 2.7, "binding": "1 of its N is bonded to 1 W of the surface; 1 of its N is bonded to 2 W of the surface.", "bond_from_its_N_to_W_ang": 2.15}}, "orbital_levels_from_the_vacuum_eV": {"about": "An empty level within 1.2 eV of the vacuum is left out.", "r²SCAN+rVV10": {"free_adsorbate": {"highest_filled": -6.32, "lowest_empty": -2.14}}}, "runs_below": "They are those on the slab with its adsorbate, and any that ran out of memory. The references' had like inputs, and are left out with their warnings. The first steps were stopped after six on purpose, which the DFT code can call a failure.", "run_times": ["relaxations with a learned potential, and not DFT (86 atoms): 51 s on one shared H100.", "search for poses with the learned potential PET-MAD-S 1.6.0 and D3 (86 atoms): 1,096 s on 16 vCPUs (AMD EPYC).", "r²SCAN+rVV10 first steps from several poses in the DFT code, 3 runs (86 atoms): 1,153 to 3,833 s each on 8 vCPUs (AMD EPYC, Intel Xeon).", "r²SCAN+rVV10 relaxation, 3 runs (86 atoms): 1,061 to 2,024 s each on 8 vCPUs (AMD EPYC).", "r²SCAN+rVV10 single point, 2 runs (86 atoms): 191 to 1,266 s each on 16 vCPUs (AMD EPYC, Intel Xeon).", "run in the DFT code that needed more memory, 2 runs: 121 to 581 s each on 8 vCPUs (AMD EPYC, Intel Xeon).", "rev-vdW-DF2 relaxation (86 atoms): 1,295 s on 8 vCPUs (Intel Xeon).", "rev-vdW-DF2 single point (86 atoms): 54 s on 16 vCPUs (AMD EPYC).", "vdW-DF2 relaxation (86 atoms): 924 s on 16 vCPUs (Intel Xeon).", "vdW-DF2 single point (86 atoms): 147 s on 16 vCPUs (Intel Xeon)."]}